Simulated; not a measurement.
{"formula": "GeSb2Te4", "space_group": "R3m", "property": "point defect", "of": {"defect": "Te on Ge's site"}, "method": {"name": "HSE06 supercell at one k-point, with the atoms held where r²SCAN+rVV10 left them after a search in PBEsol, and corrected for its size", "program": "VASP 6.6.1, with our DFT code for the band gap and the permittivities, our DFT code for the step to the valence-band top, and pydefect 0.10.1 for the correction", "known_error": "This sort of defect wasn't checked systematically, but donors' levels deeper than 0.1 eV were 0.3 eV from measured ones on average, and anion vacancies' 0.5 eV. Any check of this hybrid's levels against measurement, here or in the notes, used r²SCAN's step from the supercell's highest filled level to the valence-band top. None was repeated with the hybrid's own step, which is used here. That step is calculated in our DFT code, and is taken to be the same in VASP. At its one k-point the perfect supercell has relaxed to a structure that differs by 0.05 Å (root mean square) from the crystal's own cell. The band edges are that cell's, and the supercell's may differ, so the levels' places in the gap are less sure."}, "notes": ["Charges from +2 to 0 were calculated, in a supercell of 49 atoms whose images lie 11.2 Å apart. There, at one mean-value k-point, away from Γ, VASP relaxed twelve defect structures with PBEsol, and then, with r²SCAN+rVV10, the best at each charge that the defect held. A relaxation stops, often at its first step in the second functional, once it is predicted to gain under 4 meV more in the first or 8 meV in the second, and that gain is counted. One that runs out of steps may have up to 50 meV left. The size correction (after Kumagai and Oba) uses a static permittivity of 34 to 156 by axis, from our DFT code's perturbation theory with r²SCAN. That functional gives this crystal a direct gap of only 0.25 eV, so the permittivity is a rough one, from a coarse k-mesh that avoids the points of high symmetry.", "Only the nearest neighbours are listed, so longer bonds may be left out.", "The remaining notes are on the crystal's structure and ground state.", "Without spin–orbit coupling, a narrow gap in r²SCAN+rVV10 of a compound of Sb, Te, Hg or Tl can be too wide as well as too narrow.", "With spin–orbit coupling a gap in r²SCAN+rVV10 is usually too narrow, so it needn't be nearer the real one than the gap without."], "caution": "Some of these results are doubtful; see the notes after them.", "structure": {"cell": {"a": 4.243, "c": 41.948}, "sites": [["Ge", "3a", 0, 0, 0], ["Sb", "3a", 0, 0, 0.1452], ["Sb", "3a", 0, 0, 0.5739], ["Te", "3a", 0, 0, 0.2821], ["Te", "3a", 0, 0, 0.4379], ["Te", "3a", 0, 0, 0.7], ["Te", "3a", 0, 0, 0.8603]], "relaxed_in": "r²SCAN+rVV10", "starting_structure": "a calculated one from the Materials Project"}, "values": {"host_band_gap_eV": 0.4, "stable_charges": [2, 0], "further_charges_may_be_stable": true, "transition_levels": [{"charges": "+2/0", "above_valence_band_eV": 0.07, "below_conduction_band_eV": 0.33}]}, "ground_state": {"method": "r²SCAN+rVV10", "program": "our DFT code", "energy_above_hull_meV_per_atom": 15, "magnetic_order": "none"}, "notes_on_the_results": {"notes": ["VASP then ran HSE06 on three of the defect's structures and on the perfect cell, with the atoms held. Those are the states that were stable in r²SCAN or might become so, and the hybrid hasn't tested any other charge. The valence-band top is the perfect cell's highest level, moved by HSE06's own step from its k-point to the true top, and the gap of 0.4 eV is HSE06's by our DFT code. Spin–orbit coupling is left out, and may narrow that gap by up to a few tenths of an eV. The step from the perfect cell's highest filled level to the valence-band top is 0.39 eV, by two HSE06 runs in our DFT code on r²SCAN+rVV10's structures: the perfect supercell at its one k-point, and the crystal's own cell on a k-mesh. Having only one k-point shifts that level, usually downwards through the exact exchange, and counting the step from it cancels that error.", "As the Fermi level rises through the gap, the defect's charge goes from +2 to 0. (+2/0) lies 0.07 eV above the valence-band top and 0.33 eV below the conduction-band bottom. It takes more than one electron at once (negative U), and there the charge +1 lies 0.14 eV higher. No negative state was found to be stable in the gap.", "Counting from the valence-band top, the study from r²SCAN+rVV10's energies, in the same gap, has (+2/0) at 0.14 eV.", "At a charge of +2, it has 6 Te at 2.93 to 3.35 Å, where Ge had 6 Te at 2.82 to 3.26 Å. At a charge of 0, it has 3 Te at 2.91 to 2.95 Å, where Ge had 6 Te at 2.82 to 3.26 Å (of which 3 Te are now 3.97 to 4.04 Å away), and lies 1.0 Å off the site.", "No run was made at a negative charge, since the search stops where PBEsol shows no level of the defect's own for more electrons, so such a state isn't ruled out. That near the valence-band top, and at so high a charge, (+2/0) may not lie in the gap at all, given the error of the correction for the cell's size.", "The remaining notes are on the crystal's structure and ground state.", "Another structure of this formula, one from Alexandria in space group R-3m, lies 7 meV per atom below the crystal."]}, "run_times": {"this_property": ["Our DFT code, r²SCAN single point, 2 runs (7 atoms): 5 s (49 k-points) and 8 s (196 k-points) on 4 vCPUs (AMD EPYC 9R45).", "Our DFT code, r²SCAN single point with band energies, 4 runs (7 atoms): from 6 s (121 k-points, bands at 3 k-points) to 14 s (121 k-points, bands at 88 k-points) on 4 vCPUs, summing to 39 s.", "Our DFT code, HSE06 single point with band energies, 2 runs (7 atoms, 100 k-points, bands at 3 k-points): 74 to 80 s each on 16 vCPUs (AMD EPYC).", "Our DFT code, r²SCAN DFPT permittivity and Born charges with their ground state (7 atoms, 49 k-points): 4.8 min on 4 vCPUs (Intel Xeon 6975P-C).", "Our DFT code, r²SCAN DFPT Γ-point phonons with their ground state (7 atoms, 49 k-points): 14 min on 4 vCPUs (AMD EPYC 9R45).", "pydefect, finite-size charge corrections, 11 runs: 2 to 4 s each on 4 vCPUs, summing to 27 s.", "Our DFT code, HSE06 single point of the perfect supercell for the step to the valence-band top (49 atoms, 1 k-point): 34 s on 16 vCPUs (Intel Xeon).", "Our DFT code, HSE06 single point with band edges for the step to the valence-band top (7 atoms, 98 k-points): 71 s on 16 vCPUs (Intel Xeon).", "Its runs, timed or not, include those on the perfect crystal, and the semilocal search for the defect's structures."]}}